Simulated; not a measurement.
{"material": "amorphous Zn₇₅In₁₇Sn₈ oxide", "nominal_atomic_percent": {"In": 7.85, "O": 53.81, "Sn": 3.7, "Zn": 34.64}, "how_its_cells_were_made": "The learned potential PET-MAD-S 1.6 cooled 6 melts of about 101 atoms (starting temperature 2400 to 3000 K) at 54 to 200 K/ps, with its pressure corrected to DFT's, to 45% of their starting temperature, and then to 300 K in a few ps. VASP, in r²SCAN+rVV10 without spin, then relaxed each glass's atoms and volume at 0 K. Springs kept the hot anions from pairing. So fast a quench leaves more disorder than a real glass has, and the composition may really crystallise or unmix.", "cells": 6, "density": {"method": "The volume that VASP's r²SCAN+rVV10 gave after the learned potential's quench.", "known_error": "It was 4% from the measured density (root mean square) in 45 oxide glasses and dense films.", "g_per_cm3": 5.99}, "thermal_conductivity": {"method": "Calculated by the harmonic theory of Allen and Feldman, in r²SCAN+rVV10 without spin, by our plane-wave PAW DFT code. That relaxed each cell's atoms again at its volume, to 0.003 eV/Å, and found its force constants by perturbation theory, at 500 eV and Γ. They were interpolated to 4×4×4 wavevectors, with the long-ranged forces of the Born charges. A mode's diffusivity sums its couplings to the others by the heat flux, and we gave that sum's delta function a Gaussian's standard deviation of 0.89 to 0.94 meV, which is four spacings of the lower half of the modes. The modes have Bose–Einstein statistics, and the structure is frozen at every temperature. Anharmonicity, the long free paths of sound waves, any electrons' heat and a film's interfaces are left out.", "known_error": "It usually reads low, and it failed its check on films. For about 55 bulk oxide glasses at room temperature, it gave a median 0.8 of the measured value, and 0.65 to 1.1 for eight in ten. About a quarter of those were measured as diffusivities, which we multiplied by our own heat capacities. For 19 oxide and nitride films the median was 0.8 too, but that range was 0.5 to 1.6, and it predicted the changes between one laboratory's films no better than assuming none. In–Zn and In–Ga–Zn oxides read 0.45 to 0.75, and no oxide of Hf or Zr could be checked. Other temperatures are nearly unchecked, and the cold values can be much lower still, as Si₃N₄'s was at 100 K.", "numerical_tests": "In tests on three to fourteen oxide cells each, other k-points, a higher cutoff or HSE06 moved the value at 300 K by under 2%. Twice the atoms moved Al₂O₃'s by 2%, and SiO₂'s by −1 ± 8%. VASP's force constants, with our own sum, agreed within 3% in two cells.", "cautions": ["Some of these results are doubtful; see the notes after them."], "at_300_k_w_per_m_k": 0.793, "its_standard_error_over_the_cells": 0.02, "by_cell_at_300_k_w_per_m_k": {"1": 0.876, "2": 0.757, "3": 0.808, "4": 0.771, "5": 0.817, "6": 0.731}, "thermal_diffusivity_at_300_k_mm2_per_s": 0.295, "by_temperature_w_per_m_k": {"100 K": 0.473, "150 K": 0.606, "200 K": 0.694, "250 K": 0.753, "300 K": 0.793, "400 K": 0.841, "500 K": 0.866, "600 K": 0.881}, "notes_on_the_results": {"cautions": ["In cell 1, the Bragg reflections are near or over our limit for a glass, so there may be some crystalline order."]}}, "minimum_thermal_conductivity": {"method": "Cahill and Pohl's formula, for comparison, with the speeds of sound from Voigt's averages of VASP's r²SCAN+rVV10 elastic constants. For those a learned potential proposed how the ions follow a strain.", "known_error": "For about 75 oxides and nitrides, the value at 300 K was a median 1.0 times the measured one, and 0.7 to 1.6 for eight in ten. Such cells' Young's moduli average about a fifth under the measured ones, so the speeds are probably a tenth low.", "longitudinal_and_transverse_speeds_km_per_s": [5.06, 2.45], "at_300_k_w_per_m_k": 0.92, "at_high_temperature_w_per_m_k": 1.0}, "thermodynamics": {"method": "Our harmonic sums over the same r²SCAN+rVV10 modes of our DFT code, at constant volume.", "known_error": "They weren't checked against measurements. They leave out anharmonicity, expansion, the glass transition and the configurational entropy.", "heat_capacity_j_per_g_k": {"100 K": 0.213, "150 K": 0.302, "200 K": 0.368, "250 K": 0.416, "300 K": 0.449, "400 K": 0.49, "500 K": 0.512, "600 K": 0.525}, "vibrational_entropy_at_300_k_j_per_k_and_mole_of_atoms": 23.3, "zero_point_energy_mev_per_atom": 58.4}, "vibrations": {"method": "Our sums over the same harmonic r²SCAN+rVV10 modes and Allen–Feldman diffusivities of our DFT code, with the cells pooled. A participation ratio is 1 where all atoms share a mode's energy equally.", "known_error": "They weren't checked against measurements. In four cells of various glasses, VASP's wavenumbers agreed within about 5 cm⁻¹ (root mean square). So small a cell describes the lowest band poorly, and overstates a localised mode's participation ratio.", "columns": ["per cent of the modes", "their mean diffusivity in mm²/s", "per cent of the conductivity at 300 K", "their mean participation ratio at Γ", "per cent of the infrared intensity at Γ, by the Born charges of every cell"], "by_wavenumber_per_cm": {"0 to 50": [2.0, 0.812, 6.8, 0.18, 0.3], "50 to 100": [11.1, 0.421, 19.5, 0.3, 1.2], "100 to 150": [14.0, 0.375, 21.6, 0.34, 1.8], "150 to 200": [9.8, 0.368, 14.4, 0.38, 3.2], "200 to 250": [8.6, 0.271, 9.0, 0.38, 5.2], "250 to 300": [7.0, 0.171, 4.4, 0.33, 7.7], "300 to 350": [5.9, 0.172, 3.5, 0.23, 15.0], "350 to 400": [6.2, 0.198, 3.9, 0.23, 19.7], "400 to 450": [6.7, 0.22, 4.4, 0.25, 16.3], "450 to 500": [7.1, 0.219, 4.3, 0.26, 11.6], "500 to 550": [6.8, 0.216, 3.8, 0.25, 7.2], "550 to 600": [6.3, 0.184, 2.7, 0.21, 5.3], "600 to 650": [5.4, 0.129, 1.5, 0.14, 3.3], "650 to 700": [2.5, 0.062, 0.3, 0.07, 1.7], "700 to 750": [0.6, 0.026, 0.0, 0.02, 0.4], "800 to 850": [0.1, 0.004, 0.0, 0.01, 0.1]}}, "dielectric_response": {"method": "Perturbation theory in r²SCAN+rVV10 by our DFT code, on a shifted 2×2×2 mesh, with the ions' part from the harmonic modes at Γ. One soft mode can dominate that part in a cell, so these are medians over every cell.", "known_error": "These weren't themselves checked against measurements. In 356 oxide cells both constants were a median 2% above those of a method in VASP, whose static constant erred by about 25% against measured oxides. That one was 1.6 to 1.8 times too high for five of nine films with much La or Zr, and only 0.4 to 0.6 of the four highest measured constants, those of Nb₂O₅, SrTa₂O₆, LaLuO₃ and a bismuth borate.", "electronic_dielectric_constant": 4.38, "static_dielectric_constant": 14.2, "mean_born_charges_e": {"In": 3.15, "O": -2.09, "Sn": 3.85, "Zn": 2.12}}, "notes_on_the_results": {"remarks": ["2 of the 6 melts showed Bragg peaks at first, and ended amorphous only when cooled again, faster."]}, "run_times": ["r²SCAN+rVV10 relaxation, perturbation theory with a field and Allen–Feldman sums in our DFT code, 6 runs (99 to 102 atoms): 539 to 703 s each on 16 vCPUs (AMD EPYC)."]}